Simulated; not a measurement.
{"fragment": "CH3C(CH3)C(CH3)CH3", "formula": "C6H12", "face": "RuAl(100)", "about": "Part of a network of reactions for the thermal atomic layer deposition of RuAl on itself. The slab was cut from the crystal at rev-vdW-DF2's lattice (a = 2.993 Å), and is 8.8 Å thick, with its lowest 57% of atoms held and Al outermost. In rev-vdW-DF2 it had the lowest surface energy of 8 endings of 5 low-index faces that aren't polar, each in its smallest cell, at chemical potentials midway between those of the film's equilibria with its two neighbouring solids. In rev-vdW-DF2's tests of this slab with Cl, CO and an adatom, a finer k-mesh than the energies' moved an energy of adsorption by up to 0.02 eV (0.9%), a wider cell (where the site was the same) by 0.02 eV (0.9%), and more held layers by 0.02 eV (1.2%), where the percentages are of those energies' mean size.", "method": "Plane-wave PAW DFT. rev-vdW-DF2 made the structures and vibrations, from starts that learned potentials proposed, and r²SCAN+rVV10, optB88-vdW and RPBE are single points on those structures. optB88-vdW is close kin to rev-vdW-DF2, so their agreement shows little, and RPBE has no dispersion, so it binds large fragments too weakly. A star marks what is adsorbed. Each fragment is alone in its cell on a clean face, where a film that grows is crowded and rough. Energies are electronic, with no zero-point energy unless they say so. The slab is Al48Ru36, with its lowest 48 atoms held, in a cell of 1.07 nm² by 27.5 Å, with a dipole correction. Its k-mesh is 2×2 shifted for structures and 3×3 for energies, which are extrapolated from a Gaussian smearing of 0.2 eV. Each energy had a search for lower electronic states. rev-vdW-DF2's also tested for a magnet, and the other methods have spin only where it found one. Free molecules and solids were relaxed in rev-vdW-DF2 too, in cells and meshes of their own, and each method has one cutoff for them and the slab. Atoms count as bonded within 1.22 times the sum of their covalent radii plus 0.1 Å, and hollows of different stacking aren't told apart. Wavenumbers are with the slab held still, so by the reduced mass the stretch of a bond to one of its atoms is too low, by up to about half where that atom is much the lighter.", "search": "The learned potential PET-MAD relaxed 112 starts, which were made by docking it at random sites. It then tried 96 changes to the lowest. Another learned potential relaxed 144 more starts. DFT relaxed 5 of the proposed structures.", "known_errors": ["Against 9 binding energies of H, O and small molecules on Ru, Rh and Ir, derived from measurements, the mean absolute error was 0.33 eV (29% of the mean size) in rev-vdW-DF2, 0.49 (43%) in r²SCAN+rVV10, 0.33 (29%) in optB88-vdW and 0.29 (25%) in RPBE. In rev-vdW-DF2, all of them were too strong. RPBE's error is mostly that of NH₃ and two alkanes, which it binds too weakly or not at all. In rev-vdW-DF2, 7 differences between them of over 0.2 eV (0.61 on average) were 25% off, and 100% had the right sign. So rev-vdW-DF2 missed our pass mark (0.2 eV and 25%, with differences under 50% off and 85% right in sign). Trends between faces are barely tested. No measured case had a halogen, a precursor or a large ligand, or was on Mo or a compound.", "A random 75 early fragments were searched again, about three times as hard and from another seed. In rev-vdW-DF2 that found a state over 0.1 eV lower (3% of a mean formation energy) in 6 of them, by at most 0.8 eV. The larger ones among them had had about 50 to 65 starts on PET-MAD, where later ones have 112."], "adsorption_energy_eV": {"reaction": "CH3C(CH3)C(CH3)CH3(g) → CH3C(CH3)C(CH3)CH3*", "rev-vdW-DF2": -0.64, "r²SCAN+rVV10": -0.45, "optB88-vdW": -0.76, "RPBE": 0.57, "range": "1.33 eV, 220% of their mean size (0.31 eV without RPBE)", "signs": "differ, but only by RPBE's"}, "formation_energy_eV": {"reaction": "6 CH4(g) → CH3C(CH3)C(CH3)CH3* + 6 H2(g)", "rev-vdW-DF2": 3.84, "r²SCAN+rVV10": 4.6, "optB88-vdW": 3.7, "RPBE": 5.81, "range": "2.11 eV, 47% of their mean size (0.90 eV without RPBE)", "signs": "agree"}, "desorption": {"about": "Whole, by detailed balance with an ideal gas, assuming that every collision sticks with no barrier, on 15 sites a nm². It may react sooner. The adsorbate's atoms vibrate harmonically on a rigid slab, with imaginary modes and those under 50 cm⁻¹ raised to that, which understates the entropy of what is loosely bound.", "°C": [200, 300, 400], "rev-vdW-DF2_zero_point_change_on_adsorbing_eV": -0.03, "free_energy_of_adsorption_at_10_Pa_eV": {"optB88-vdW": [0.65, 0.95, 1.25]}, "log10_rate_constant_per_s": {"optB88-vdW": [10.8, 12.3, 13.2]}, "unbound_at_this_structure_or_too_weakly_bound_for_a_rate_in": ["rev-vdW-DF2", "r²SCAN+rVV10", "RPBE"]}, "in_rev-vdW-DF2": {"bonded": "C to 1 Al (×2)", "bonds_to_the_slab_Å": {"C5–Al(s)": [2.07], "C10–Al(s)": [2.07]}, "own_bonds_Å": {"C1–C5": 1.53, "C5–C6": 1.53, "C5–C10": 1.6, "C10–C11": 1.53, "C10–C15": 1.53}, "bader_charge_e": -1.47, "bader_charges_e": {"C1": 0.02, "C5": -0.53, "C6": 0.02, "C10": -0.53, "C11": 0.02, "C15": 0.02}, "work_function_eV": {"clean": 3.36, "with_it": 3.78}, "largest_move_of_a_slab_atom_Å": 0.26, "wavenumbers_cm-1": "37 59 100 181 205 222 229 257 271 328 329 338 378 402 410 426 576 638 850 888 901 915 956 969 1046 1047 1072 1098 1143 1145 1321 1332 1341 1357 1390 1405 1415 1417 1430 1431 1440 1455 2829 2834 2844 2849 2886 2888 2902 2907 2941 2945 2947 2948", "poses_and_their_eV_above_it_on_the_structures_mesh": [["no bond to the slab", -0.04], ["C to 1 Al (×2)", 0.0]], "structure_Å": "C1 0.00 0.00 2.94; H2 0.66 0.88 2.89; H3 -0.97 0.31 2.49; H4 -0.21 -0.19 4.01; C5 0.65 -1.20 2.23; C6 2.01 -1.41 2.90; H7 2.62 -2.21 2.42; H8 2.62 -0.48 2.84; H9 1.94 -1.69 3.97; C10 -0.27 -2.51 2.23; C11 -1.64 -2.30 2.89; H12 -2.24 -1.50 2.41; H13 -1.56 -2.02 3.96; H14 -2.24 -3.23 2.84; C15 0.38 -3.71 2.95; H16 0.58 -3.51 4.02; H17 -0.28 -4.59 2.90; H18 1.35 -4.01 2.50; Al(s) 0.97 -0.68 0.25; Al(s) -0.59 -3.03 0.25"}, "run_times": ["a search for a fragment's poses with the learned potential PET-MAD (102 atoms): 479 s on 16 vCPUs (AMD EPYC).", "relaxations with a learned potential, and not DFT (102 atoms): 16 s on one shared H100.", "rev-vdW-DF2 relaxation of a slab, 6 runs (84 to 102 atoms): 28 to 286 s each on 16 vCPUs (AMD EPYC).", "rev-vdW-DF2 single point on a slab, with a search for lower electronic states, 4 runs (84 to 102 atoms): 16 to 378 s each on 16 vCPUs (AMD EPYC).", "r²SCAN+rVV10 single point on a slab, with a search for lower electronic states, 2 runs (84 to 102 atoms): 105 to 172 s each on 16 vCPUs (AMD EPYC).", "optB88-vdW single point on a slab, with a search for lower electronic states, 2 runs (84 to 102 atoms): 30 to 60 s each on 16 vCPUs (AMD EPYC).", "RPBE single point on a slab, with a search for lower electronic states, 2 runs (84 to 102 atoms): 25 to 57 s each on 16 vCPUs (AMD EPYC).", "rev-vdW-DF2 force constants of an adsorbate by finite differences in the DFT code, 3 runs (102 atoms): 639 to 733 s each on 16 vCPUs (AMD EPYC)."]}